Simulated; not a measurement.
{"formula": "Cu2InGaS4", "space_group": "I-4", "property": "point defect", "of": {"defect": "Cu on In's site"}, "method": {"name": "r²SCAN supercell at one k-point, searched from several starting structures in PBEsol, corrected for its size, and set against HSE06's band edges", "program": "VASP 6.6.1, with our DFT code for the band edges and the permittivity, and pydefect 0.10.1 for the correction", "known_error": "This sort of defect wasn't checked systematically, but donors' levels deeper than 0.1 eV were 0.4 eV from measured ones on average, and anion vacancies' 0.6 eV; formation energies were 0.5 eV off for Schottky and Frenkel pairs, nearly all in halides, and a like calculation of neutral oxygen vacancies was 0.8 eV off."}, "notes": ["Charges from +2 to −4 were calculated, in a supercell of 48 atoms whose images lie 10.1 Å apart. There, at one mean-value k-point, away from Γ, VASP relaxed 20 defect structures with PBEsol, and then, with r²SCAN, the best at each charge that the defect held. A relaxation stops, often at its first step in the second functional, once it is predicted to gain under 4 meV more in the first or 8 meV in the second, and that gain is counted. One that runs out of steps may have up to 50 meV left. The size correction (after Kumagai and Oba) uses a static permittivity of 10.3 to 10.9 by axis.", "Where Cu has a partly filled d or f shell, its levels are less sure, since r²SCAN misplaces such a shell.", "Each charge's spin was chosen in PBEsol, at a k-point that splits degenerate levels, so a higher one may be the true one. Only the nearest neighbours are listed, so longer bonds may be left out.", "The remaining notes are on the crystal's structure and ground state.", "r²SCAN puts Cu's and Ag's filled d levels too high, so such a compound's gap is typically 0.6 to 1.1 eV too narrow, and can close."], "caution": "Some of these results are doubtful; see the notes after them.", "values": {"host_band_gap_eV": 1.67, "stable_charges": null, "transition_levels": [{"charges": "0/-1", "above_valence_band_eV": null, "below_conduction_band_eV": null}, {"charges": "-1/-2", "above_valence_band_eV": null, "below_conduction_band_eV": null}], "formation_energy_with_fermi_level_at_valence_band_top_eV": {"0": null, "-1": null, "-2": 2.39}, "formation_energy_with_fermi_level_in_mid_gap_eV": null, "growth_for_these_energies": {"favours_the_defect": "most", "chemical_potentials_from_elements_at_0_K_eV": {"Cu": -0.58, "In": -1.83}, "in_equilibrium_with": ["solid CuInS₂ from the Materials Project", "solid Cu₂GaS₃ from Alexandria"]}, "opposite_growth": {"chemical_potentials_from_elements_at_0_K_eV": {"Cu": 0.0, "In": -0.25}, "in_equilibrium_with": ["solid CuGaS₂ from the Materials Project", "solid InS from the Materials Project"], "adds_to_formation_energy_eV": 1.0}, "unpaired_electrons": {"0": 2, "-1": 1, "-2": 0}}, "structure": {"cell": {"a": 5.416, "c": 10.839}, "sites": [["Cu", "2a", 0, 0, 0], ["Cu", "2c", 0, 0.5, 0.25], ["In", "2b", 0, 0, 0.5], ["Ga", "2d", 0, 0.5, 0.75], ["S", "8g", 0.2342, 0.2363, 0.8685]], "relaxed_in": "r²SCAN", "starting_structure": "a calculated one from the Open Quantum Materials Database"}, "ground_state": {"method": "r²SCAN", "program": "our DFT code", "energy_above_hull_meV_per_atom": 4, "magnetic_order": "none"}, "notes_on_the_results": {"notes": ["Aligned by the mean electrostatic potential, HSE06's valence-band top lies 0.71 eV below r²SCAN's, and its conduction-band bottom 0.15 eV above r²SCAN's, whose gap is 0.81 eV with the supercell's settings. Unless it is said below, a deep level stays put while those edges move, so its depth changes by that edge's shift.", "It isn't known whether the defect can turn positive.", "At a charge of −2, it has 4 S at 2.31 Å, where In had 4 S at 2.48 Å. At a charge of −1, with one unpaired electron, it has 4 S at 2.31 Å, where In had 4 S at 2.48 Å. At a charge of 0, with two unpaired electrons and 30% of the atoms' spin on three Cu, it has 4 S at 2.31 Å, where In had 4 S at 2.48 Å.", "These energies put the crystal 4 meV per atom above its competing phases of other formulas, which is within the functional's error, so it is taken as level with them, which narrows the chemical potentials' range or fixes them.", "The following capture's numbers are only for information, and aren't settled, since the energy of one of its two charges isn't. At a charge of 0 the defect can capture an electron from the conduction-band bottom, which frees 0.88 eV. The atoms then move, by 0.8 amu^½ Å in mass-weighted distance, and give 0.09 eV to phonons, so the emission peaks at 0.80 eV. Of that relaxation, 0.05 eV is the correction for the cell's size, mostly for the ions' polarisation beyond it. The motion and its forces are only those within the cell. They relax too little within the cell for the phonons' energy to be told from noise, but by a classical estimate the band is 0.16 eV wide at half its height at 300 K. As it came, that energy is 31 meV, for a Huang–Rhys factor of 2.8, which is only for information. The two states' parabolas cross 1.8 eV up, which is the classical barrier to capture without light. Any error in HSE06's gap passes into these energies. With so little relaxation the barrier can't be told from noise either. In our tests in GaN, this method's emission peaks were 0.15 to 0.9 eV too low.", "This method gives each carrier all of its band edge's move from r²SCAN to HSE06, or none of it, though a carrier may really take a part. Carriers that several atoms near the defect share are given none, which may leave the calculated state too low at a charge of +1, 0 and −1. Carriers in a wide orbital are given all of it, which raises the calculated state by 2.9 eV at a charge of +2, 0.7 eV at +1 and 0.3 eV at −4, and may be too much. So the energy at a charge of +2, +1, 0, −1 or −4 turns on that, and isn't settled. That leaves the list of stable charges, the formation energy in mid-gap and the levels (0/−1) and (−1/−2) unsettled.", "These numbers aren't settled, and are only for information. The charges that came out stable are 0, −1 and −2. Counted from the valence-band top, the runs put the level (0/−1) at 0.79 eV and the level (−1/−2) at 1.34 eV. In mid-gap the formation energy came out at 0.22 eV.", "With the Fermi level near enough to the conduction-band bottom its energy may be below zero, and if so it would form until it had pushed the Fermi level back.", "At one or more charges, the potentials at the distant atoms, on which the correction for the supercell's size is aligned, disagree among themselves. So that correction is unusually uncertain there, and the values that it's likeliest to spoil aren't given."]}, "run_times": {"this_property": ["Our DFT code, r²SCAN single point (8 atoms, 75 k-points): 11 s on 4 vCPUs (AMD EPYC).", "Our DFT code, HSE06 single point (8 atoms, 5×5×5 k-mesh): 37 s on 16 vCPUs (AMD EPYC).", "Our DFT code, r²SCAN single point with band energies (8 atoms, 128 k-points, bands at 4 k-points): 14 s on 4 vCPUs (AMD EPYC).", "Our DFT code, r²SCAN DFPT Γ-point phonons, permittivity and Born charges with their ground state (8 atoms, 245 k-points, further k-points of its own for the field's response): 67 s on 16 vCPUs (AMD EPYC).", "pydefect, finite-size charge corrections, 27 runs: 2 to 4 s each on 4 vCPUs (AMD EPYC), summing to 82 s.", "Its runs, timed or not, include those on the perfect crystal, and any on an element, but not those behind its hull of competing phases."]}}